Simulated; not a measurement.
{"material": "Pt₃Sn(111) on ZrSiO₄(101) (zircon structure)", "family": "metal films on oxides and halides", "design": {"metal": "Pt3Sn(111)", "substrate": "ZrSiO4(101)"}, "interface": "Pt₃Sn(111) on ZrSiO₄(101) (zircon structure)", "metal_structure": "L1₂", "model": "A clean film on a clean face, at 0 K. It is strained to a common cell with at least six of its atoms to a layer, and never to a smaller one or a multiple of that, even where the two lattices match, so it usually meets the face at many different sites. The work of adhesion is the work to part them, or twice the metal's surface energy if that is less. The contact angle follows from it by the Young–Dupré equation.", "method": "r²SCAN+rVV10 with PAW at 450 eV, in the DFT code. The learned potential PET-MAD searched for the face's reconstruction and the film's placing, and DFT relaxed the lowest that it found, with the ceramic's lower half held and the film's outer layers rigid. There is no dipole correction. Each material's crystal and surface energy, and an insulator's band edges, were calculated once beforehand, and aren't among this design's timed runs.", "check_against_measurements": {"summary": "The work of adhesion was compared with published wetting, mostly read at second hand (Harding 1970, Ogino 1973, Li 1992, Gladkikh 2015, and others). Nearly all is of liquid drops, whose works were divided by 0.78, the median ratio of the liquids' measured tensions to the calculated surface energies. On 46 pairs, changes were 0.73 J/m² off, against 0.84 for predicting none, but changes of substrate alone were no better than predicting none, and Fe, Co and Ni on silica came out about 1 J/m² too low. So the least change is supported only for a change of metal. A single contact angle, fitted to all pairs, does better, at 0.60. Pairs that reacted in the laboratory were left out, though some are allowed here, such as Ti on MgO. The angle was not scored, and the height and the barrier are unchecked. Three pairs that were found later, on Y₂O₃ and BaTiO₃, were missed by 0.4 to 0.6 J/m², and leave those figures nearly as they are. Only 16 of the listed crystals were compared, so the rest are unchecked, as are films of Sb, Bi and compounds.", "properties": {"work of adhesion": {"bar": "missed, with an error in a change of 0.73 J/m² where at most 0.45 was allowed, and 73% of signs right where 80% were needed", "least_change_taken_as_resolved": "0.8 J/m²"}}, "failed": {"a work of adhesion's change between two substrates": "an error in a change of 0.68 J/m², against a bar of 0.45 and 0.60 for predicting no change"}}, "known_limit": "The work to part is the strained film's, while the metal's surface energy is the unstrained one. The contact angle, the cap on the work of adhesion and any interface energy therefore mix the two, and may be biased where the strain changes the film's area by over 5%, as it does in this cell. The size of that bias wasn't calculated.", "warnings": ["To fit the cell, the film is strained by over 7% in one direction, far more than a thick film would hold. The work to part is that strained film's, while the metal's surface energy, which sets the contact angle and caps the work of adhesion, is the unstrained one.", "The film is perfectly ordered, and none of its elements is let gather at a face. Its contact angle is only formal."], "work_of_adhesion_J_per_m2": 1.3, "work_to_part_J_per_m2": 1.3, "work_to_part_before_sides_relax_J_per_m2": 1.81, "work_to_part_by_PET_MAD_J_per_m2": 0.94, "given_back_as_sides_relax_J_per_m2": {"film": 0.19, "ceramic": 0.32}, "contact_angle_degrees": 104, "metal_surface_energy_J_per_m2": 1.71, "ceramic_surface_energy_mean_of_both_faces_J_per_m2": 1.92, "first_layer_above_highest_ceramic_atom_angstrom": 2.24, "first_layer_to_nearest_ceramic_atom": {"Pt–Zr": {"least_angstrom": 2.76, "mean_angstrom": 3.0, "film_atoms": 12, "film_atoms_near_the_least": 10, "near_means_within_angstrom": 0.35}, "Pt–O": {"least_angstrom": 2.23, "mean_angstrom": 2.87, "film_atoms": 12, "film_atoms_near_the_least": 3, "near_means_within_angstrom": 0.35}, "Pt–Si": {"least_angstrom": 3.24, "mean_angstrom": 3.8, "film_atoms": 12, "film_atoms_near_the_least": 3, "near_means_within_angstrom": 0.35}, "Sn–Zr": {"least_angstrom": 3.14, "mean_angstrom": 3.27, "film_atoms": 4, "film_atoms_near_the_least": 4, "near_means_within_angstrom": 0.35}, "Sn–O": {"least_angstrom": 2.18, "mean_angstrom": 2.25, "film_atoms": 4, "film_atoms_near_the_least": 4, "near_means_within_angstrom": 0.35}, "Sn–Si": {"least_angstrom": 3.31, "mean_angstrom": 3.59, "film_atoms": 4, "film_atoms_near_the_least": 2, "near_means_within_angstrom": 0.35}}, "in_the_top_angstrom_of_a_cell_of_the_bare_face": "4 O, 1 Zr and 1 Si", "area_angstrom2": 117.8, "film_principal_strains": [0.0861, -0.0263], "angle_as_laid_between_film_shortest_in_plane_bond_and_face_shortest_repeat_degrees": 0.0, "k_mesh": [5, 1, 1], "electron_barrier_with_HSE06_edges_eV": 3.31, "ceramic_HSE06_gap_on_its_mesh_eV": 6.51, "barrier_range_over_the_middle_atoms_eV": 0.87, "barrier_definition": "The bulk's HSE06 conduction edge, lined up on the electrostatic potential at the slab's middle atoms, less the slab's r²SCAN+rVV10 Fermi level. The range is the span of those atoms' line-ups. That span is between single sites of a thin, relaxed slab, and isn't the mean's error. In 173 test designs the innermost atoms alone moved the mean by at most about 0.25 eV.", "bulk_HSE06_and_r2SCAN_edges_seconds_on_16_CPUs": 24, "crystals": ["Pt₃Sn is indexed in Pm-3m, with a = 4.010 Å, as DFT relaxed it. It started from the Crystallography Open Database's entry 1523555, which PET-MAD relaxed first."], "structure_relaxed_by_PET_MAD": {"cell_angstrom": [[5.548, 0.0, 0.0], [-0.904, 21.232, 0.0], [0.0, 0.0, 27.515]], "elements": ["Zr", "Zr", "Zr", "Zr", "O", "O", "O", "O", "O", "O", "O", "O", "O", "O", "O", "O", "O", "O", "O", "O", "Si", "Si", "Si", "Si", "Si", "Si", "Si", "Si", "O", "O", "O", "O", "O", "O", "O", "O", "O", "O", "O", "O", "O", "O", "O", "O", "Zr", "Zr", "Zr", "Zr", "Zr", "Zr", "Zr", "Zr", "O", "O", "O", "O", "O", "O", "O", "O", "O", "O", "O", "O", "O", "O", "O", "O", "Si", "Si", "Si", "Si", "Si", "Si", "Si", "Si", "O", "O", "O", "O", "O", "O", "O", "O", "O", "O", "O", "O", "O", "O", "O", "O", "Zr", "Zr", "Zr", "Zr", "Pt", "Pt", "Pt", "Pt", "Pt", "Pt", "Pt", "Pt", "Pt", "Pt", "Pt", "Pt", "Sn", "Sn", "Sn", "Sn", "Pt", "Pt", "Pt", "Pt", "Pt", "Pt", "Pt", "Pt", "Pt", "Pt", "Pt", "Pt", "Sn", "Sn", "Sn", "Sn", "Pt", "Pt", "Pt", "Pt", "Pt", "Pt", "Pt", "Pt", "Pt", "Pt", "Pt", "Pt", "Sn", "Sn", "Sn", "Sn", "Pt", "Pt", "Pt", "Pt", "Pt", "Pt", "Pt", "Pt", "Pt", "Pt", "Pt", "Pt", "Sn", "Sn", "Sn", "Sn"], "positions_angstrom": [[0.808, 1.458, 5.588], [4.743, 6.766, 5.588], [3.13, 12.074, 5.588], [1.517, 17.382, 5.588], [1.8, 3.21, 5.5], [0.188, 8.518, 5.5], [4.122, 13.826, 5.5], [2.509, 19.134, 5.5], [3.356, 5.307, 5.5], [1.743, 10.615, 5.5], [0.13, 15.923, 5.5], [4.065, 21.231, 5.5], [4.733, 2.661, 5.89], [3.12, 7.969, 5.89], [1.507, 13.277, 5.89], [-0.106, 18.585, 5.89], [2.374, 0.297, 6.271], [0.762, 5.605, 6.271], [4.696, 10.913, 6.271], [3.084, 16.221, 6.271], [2.102, 4.612, 6.243], [0.489, 9.92, 6.243], [4.424, 15.228, 6.243], [2.811, 20.536, 6.243], [4.793, 2.616, 7.475], [3.18, 7.924, 7.475], [1.567, 13.232, 7.475], [-0.045, 18.54, 7.475], [0.576, 1.629, 7.636], [4.51, 6.937, 7.636], [2.898, 12.245, 7.636], [1.285, 17.553, 7.636], [2.226, 4.519, 7.909], [0.614, 9.827, 7.909], [4.548, 15.135, 7.909], [2.935, 20.443, 7.909], [3.516, 2.037, 8.271], [1.903, 7.345, 8.271], [0.29, 12.653, 8.271], [4.225, 17.961, 8.271], [4.976, 4.005, 8.271], [3.363, 9.313, 8.271], [1.75, 14.621, 8.271], [0.137, 19.929, 8.271], [2.096, 0.502, 8.592], [0.483, 5.81, 8.592], [4.418, 11.118, 8.592], [2.805, 16.426, 8.592], [3.207, 3.795, 9.65], [1.582, 9.106, 9.657], [-0.031, 14.414, 9.656], [3.925, 19.714, 9.654], [0.355, 0.29, 10.058], [4.269, 5.59, 10.044], [2.632, 10.902, 10.018], [1.051, 16.2, 10.009], [1.802, 2.263, 10.063], [0.171, 7.564, 10.095], [4.098, 12.875, 10.036], [2.521, 18.17, 10.034], [1.489, 5.111, 10.308], [-0.179, 10.395, 10.369], [3.818, 15.721, 10.358], [2.195, 20.965, 10.339], [4.719, 2.655, 10.699], [3.098, 7.984, 10.709], [1.467, 13.288, 10.68], [-0.098, 18.594, 10.666], [0.496, 1.702, 10.844], [4.4, 6.989, 10.852], [2.789, 12.312, 10.814], [1.208, 17.606, 10.794], [1.533, 4.988, 11.945], [-0.028, 10.29, 12.0], [3.941, 15.61, 11.995], [2.413, 20.9, 11.967], [2.868, 4.041, 11.975], [1.309, 9.346, 11.963], [-0.285, 14.648, 12.013], [3.735, 19.947, 11.965], [0.6, 1.632, 12.47], [4.405, 6.869, 12.472], [2.854, 12.239, 12.412], [1.275, 17.516, 12.392], [0.236, 4.33, 12.592], [4.308, 9.571, 12.806], [2.66, 14.959, 12.716], [1.191, 20.216, 12.79], [3.472, 1.11, 12.652], [1.726, 6.406, 12.722], [0.22, 11.668, 12.816], [4.13, 17.013, 12.813], [4.34, 2.934, 12.824], [2.741, 8.212, 12.836], [1.268, 13.533, 12.815], [-0.283, 18.797, 12.806], [4.386, 9.162, 15.04], [1.798, 24.843, 15.214], [4.265, 19.723, 15.257], [2.332, 14.767, 15.296], [3.067, 11.975, 15.321], [0.929, 27.441, 14.912], [3.309, 22.394, 15.312], [0.613, 17.388, 15.41], [1.684, 9.099, 15.328], [4.582, 25.114, 15.306], [1.463, 20.302, 15.052], [5.156, 14.152, 15.193], [0.338, 11.536, 15.068], [3.691, 27.671, 14.788], [0.354, 22.66, 14.552], [3.302, 17.224, 14.931], [2.064, 10.722, 17.538], [4.117, 26.839, 17.431], [1.661, 21.389, 17.473], [4.444, 16.155, 17.273], [0.783, 13.323, 17.464], [3.576, 8.163, 17.396], [0.264, 23.945, 17.489], [2.91, 18.707, 17.455], [4.838, 10.776, 17.435], [1.374, 26.747, 17.412], [4.459, 21.376, 17.514], [1.7, 16.056, 17.578], [3.541, 13.497, 17.443], [0.775, 8.003, 17.487], [3.049, 24.104, 17.447], [0.204, 18.91, 17.457], [4.748, 12.44, 19.7], [1.296, 28.364, 19.7], [4.296, 23.056, 19.7], [1.748, 17.748, 19.7], [0.7, 9.786, 19.7], [2.796, 25.71, 19.7], [0.248, 20.402, 19.7], [3.248, 15.094, 19.7], [1.974, 12.44, 19.7], [4.07, 28.364, 19.7], [1.522, 23.056, 19.7], [4.522, 17.748, 19.7], [3.474, 9.786, 19.7], [0.022, 25.71, 19.7], [3.022, 20.402, 19.7], [0.474, 15.094, 19.7], [4.898, 8.901, 22.015], [1.447, 24.825, 22.015], [4.446, 19.517, 22.015], [1.899, 14.209, 22.015], [3.398, 11.555, 22.015], [-0.053, 27.479, 22.015], [2.947, 22.171, 22.015], [0.399, 16.863, 22.015], [2.125, 8.901, 22.015], [4.221, 24.825, 22.015], [1.673, 19.517, 22.015], [4.672, 14.209, 22.015], [0.625, 11.555, 22.015], [2.721, 27.479, 22.015], [0.173, 22.171, 22.015], [3.173, 16.863, 22.015]]}, "structure_relaxed_by_DFT": {"cell_angstrom": [[5.548, 0.0, 0.0], [-0.904, 21.232, 0.0], [0.0, 0.0, 27.515]], "elements": ["Zr", "Zr", "Zr", "Zr", "O", "O", "O", "O", "O", "O", "O", "O", "O", "O", "O", "O", "O", "O", "O", "O", "Si", "Si", "Si", "Si", "Si", "Si", "Si", "Si", "O", "O", "O", "O", "O", "O", "O", "O", "O", "O", "O", "O", "O", "O", "O", "O", "Zr", "Zr", "Zr", "Zr", "Zr", "Zr", "Zr", "Zr", "O", "O", "O", "O", "O", "O", "O", "O", "O", "O", "O", "O", "O", "O", "O", "O", "Si", "Si", "Si", "Si", "Si", "Si", "Si", "Si", "O", "O", "O", "O", "O", "O", "O", "O", "O", "O", "O", "O", "O", "O", "O", "O", "Zr", "Zr", "Zr", "Zr", "Pt", "Pt", "Pt", "Pt", "Pt", "Pt", "Pt", "Pt", "Pt", "Pt", "Pt", "Pt", "Sn", "Sn", "Sn", "Sn", "Pt", "Pt", "Pt", "Pt", "Pt", "Pt", "Pt", "Pt", "Pt", "Pt", "Pt", "Pt", "Sn", "Sn", "Sn", "Sn", "Pt", "Pt", "Pt", "Pt", "Pt", "Pt", "Pt", "Pt", "Pt", "Pt", "Pt", "Pt", "Sn", "Sn", "Sn", "Sn", "Pt", "Pt", "Pt", "Pt", "Pt", "Pt", "Pt", "Pt", "Pt", "Pt", "Pt", "Pt", "Sn", "Sn", "Sn", "Sn"], "positions_angstrom": [[0.808, 1.458, 5.588], [4.743, 6.766, 5.588], [3.13, 12.074, 5.588], [1.517, 17.382, 5.588], [1.8, 3.21, 5.5], [0.188, 8.518, 5.5], [4.122, 13.826, 5.5], [2.509, 19.134, 5.5], [3.356, 5.307, 5.5], [1.743, 10.615, 5.5], [0.13, 15.923, 5.5], [4.065, 21.231, 5.5], [4.733, 2.661, 5.89], [3.12, 7.969, 5.89], [1.507, 13.277, 5.89], [-0.106, 18.585, 5.89], [2.374, 0.297, 6.271], [0.762, 5.605, 6.271], [4.696, 10.913, 6.271], [3.084, 16.221, 6.271], [2.102, 4.612, 6.243], [0.489, 9.92, 6.243], [4.424, 15.228, 6.243], [2.811, 20.536, 6.243], [4.793, 2.616, 7.475], [3.18, 7.924, 7.475], [1.567, 13.232, 7.475], [-0.045, 18.54, 7.475], [0.576, 1.629, 7.636], [4.51, 6.937, 7.636], [2.898, 12.245, 7.636], [1.285, 17.553, 7.636], [2.226, 4.519, 7.909], [0.614, 9.827, 7.909], [4.548, 15.135, 7.909], [2.935, 20.443, 7.909], [3.516, 2.037, 8.271], [1.903, 7.345, 8.271], [0.29, 12.653, 8.271], [4.225, 17.961, 8.271], [4.976, 4.005, 8.271], [3.363, 9.313, 8.271], [1.75, 14.621, 8.271], [0.137, 19.929, 8.271], [2.096, 0.502, 8.592], [0.483, 5.81, 8.592], [4.418, 11.118, 8.592], [2.805, 16.426, 8.592], [3.214, 3.795, 9.652], [1.59, 9.1, 9.661], [-0.023, 14.408, 9.655], [3.933, 19.71, 9.651], [0.365, 0.291, 10.048], [4.278, 5.59, 10.04], [2.648, 10.898, 10.017], [1.071, 16.196, 10.001], [1.803, 2.263, 10.052], [0.167, 7.564, 10.1], [4.09, 12.879, 10.028], [2.522, 18.169, 10.026], [1.501, 5.125, 10.288], [-0.165, 10.409, 10.343], [3.853, 15.746, 10.314], [2.196, 20.957, 10.314], [4.721, 2.65, 10.675], [3.093, 7.972, 10.707], [1.455, 13.266, 10.669], [-0.096, 18.587, 10.645], [0.498, 1.704, 10.835], [4.396, 6.987, 10.857], [2.785, 12.31, 10.81], [1.208, 17.605, 10.782], [1.53, 4.991, 11.923], [-0.027, 10.294, 11.972], [3.943, 15.624, 11.949], [2.42, 20.9, 11.939], [2.867, 4.044, 11.952], [1.317, 9.357, 11.933], [-0.289, 14.654, 11.984], [3.748, 19.953, 11.932], [0.6, 1.633, 12.465], [4.393, 6.853, 12.484], [2.848, 12.246, 12.414], [1.262, 17.52, 12.384], [0.221, 4.326, 12.535], [4.307, 9.554, 12.74], [2.627, 14.979, 12.588], [1.203, 20.208, 12.759], [3.469, 1.122, 12.594], [1.72, 6.41, 12.706], [0.213, 11.676, 12.787], [4.104, 17.02, 12.778], [4.332, 2.936, 12.813], [2.726, 8.225, 12.851], [1.277, 13.555, 12.818], [-0.278, 18.793, 12.801], [4.441, 9.11, 15.037], [1.744, 24.818, 15.227], [4.309, 19.68, 15.23], [2.25, 14.696, 15.294], [2.974, 11.899, 15.193], [0.865, 27.414, 14.922], [3.326, 22.391, 15.28], [0.538, 17.232, 15.36], [1.734, 9.169, 15.279], [4.51, 25.062, 15.293], [1.537, 20.254, 15.031], [5.057, 14.186, 15.186], [0.256, 11.551, 15.016], [3.643, 27.595, 14.73], [0.372, 22.601, 14.522], [3.259, 17.177, 14.899], [2.098, 10.724, 17.498], [4.134, 26.884, 17.354], [1.698, 21.372, 17.429], [4.398, 16.156, 17.304], [0.753, 13.316, 17.403], [3.545, 8.127, 17.357], [0.234, 23.949, 17.443], [2.82, 18.718, 17.351], [4.867, 10.759, 17.388], [1.39, 26.696, 17.4], [4.498, 21.36, 17.462], [1.673, 16.049, 17.538], [3.495, 13.403, 17.399], [0.773, 8.024, 17.414], [3.012, 24.049, 17.451], [0.158, 18.833, 17.415], [4.765, 12.448, 19.649], [1.313, 28.372, 19.649], [4.313, 23.064, 19.649], [1.765, 17.756, 19.649], [0.717, 9.793, 19.649], [2.813, 25.717, 19.649], [0.265, 20.409, 19.649], [3.265, 15.101, 19.649], [1.991, 12.448, 19.649], [4.087, 28.372, 19.649], [1.539, 23.064, 19.649], [4.539, 17.756, 19.649], [3.491, 9.793, 19.649], [0.039, 25.717, 19.649], [3.039, 20.409, 19.649], [0.491, 15.101, 19.649], [4.915, 8.909, 21.964], [1.464, 24.833, 21.964], [4.463, 19.525, 21.964], [1.916, 14.217, 21.964], [3.415, 11.563, 21.964], [-0.036, 27.487, 21.964], [2.964, 22.179, 21.964], [0.416, 16.871, 21.964], [2.142, 8.909, 21.964], [4.238, 24.833, 21.964], [1.69, 19.525, 21.964], [4.689, 14.217, 21.964], [0.642, 11.563, 21.964], [2.738, 27.487, 21.964], [0.19, 22.179, 21.964], [3.19, 16.871, 21.964]]}, "run_times": ["search of a film's placings with PET-MAD (160 atoms): 253 s on 16 vCPUs (AMD EPYC).", "r²SCAN+rVV10 relaxation of a slab, 5 runs (64 to 160 atoms): 52 to 537 s each on 16 vCPUs (AMD EPYC, Intel Xeon).", "r²SCAN+rVV10 levels of a slab (160 atoms): 304 s on 16 vCPUs (Intel Xeon)."]}